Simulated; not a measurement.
{"material": "amorphous Si₅₂Al₃₄La₁₄ oxynitride with 10% N", "nominal_atomic_percent": {"Al": 12.7, "La": 5.23, "N": 6.26, "O": 56.37, "Si": 19.43}, "how_its_cells_were_made": "The learned potential PET-MAD-S 1.6 cooled 6 melts of about 99 atoms (starting temperature 3800 to 4300 K) at 84 to 94 K/ps, with its pressure corrected to DFT's, to 45% of their starting temperature, and then to 300 K in a few ps. VASP, in r²SCAN+rVV10 without spin, then relaxed each glass's atoms and volume at 0 K. Springs kept the hot anions from pairing. So fast a quench leaves more disorder than a real glass has, and the composition may really crystallise or unmix.", "cells": 6, "density": {"method": "The volume that VASP's r²SCAN+rVV10 gave after the learned potential's quench.", "known_error": "It was 4% from the measured density (root mean square) in 45 oxide glasses and dense films.", "g_per_cm3": 3.26}, "thermal_conductivity": {"method": "Calculated by the harmonic theory of Allen and Feldman, in r²SCAN+rVV10 without spin, by our plane-wave PAW DFT code. That relaxed each cell's atoms again at its volume, to 0.003 eV/Å, and found its force constants by perturbation theory, at 500 eV and Γ. They were interpolated to 4×4×4 wavevectors, with the long-ranged forces of the Born charges. A mode's diffusivity sums its couplings to the others by the heat flux, and we gave that sum's delta function a Gaussian's standard deviation of 1.4 to 1.5 meV, which is four spacings of the lower half of the modes. The modes have Bose–Einstein statistics, and the structure is frozen at every temperature. Anharmonicity, the long free paths of sound waves, any electrons' heat and a film's interfaces are left out.", "known_error": "It usually reads low, and it failed its check on films. For about 55 bulk oxide glasses at room temperature, it gave a median 0.8 of the measured value, and 0.65 to 1.1 for eight in ten. About a quarter of those were measured as diffusivities, which we multiplied by our own heat capacities. For 19 oxide and nitride films the median was 0.8 too, but that range was 0.5 to 1.6, and it predicted the changes between one laboratory's films no better than assuming none. In–Zn and In–Ga–Zn oxides read 0.45 to 0.75, and no oxide of Hf or Zr could be checked. Other temperatures are nearly unchecked, and the cold values can be much lower still, as Si₃N₄'s was at 100 K.", "numerical_tests": "In tests on three to fourteen oxide cells each, other k-points, a higher cutoff or HSE06 moved the value at 300 K by under 2%. Twice the atoms moved Al₂O₃'s by 2%, and SiO₂'s by −1 ± 8%. VASP's force constants, with our own sum, agreed within 3% in two cells.", "cautions": ["Some of these results are doubtful; see the notes after them."], "at_300_k_w_per_m_k": 0.849, "its_standard_error_over_the_cells": 0.005, "by_cell_at_300_k_w_per_m_k": {"1": 0.86, "2": 0.865, "3": 0.846, "4": 0.828, "5": 0.846, "6": 0.849}, "thermal_diffusivity_at_300_k_mm2_per_s": 0.43, "by_temperature_w_per_m_k": {"100 K": 0.396, "150 K": 0.567, "200 K": 0.691, "250 K": 0.781, "300 K": 0.849, "400 K": 0.94, "500 K": 0.996, "600 K": 1.03}, "notes_on_the_results": {"cautions": ["In cells 3, 4 and 5, some interpolated modes away from Γ are imaginary, and are left out."]}}, "minimum_thermal_conductivity": {"method": "Cahill and Pohl's formula, for comparison, with the speeds of sound from Voigt's averages of VASP's r²SCAN+rVV10 elastic constants. For those a learned potential proposed how the ions follow a strain.", "known_error": "For about 75 oxides and nitrides, the value at 300 K was a median 1.0 times the measured one, and 0.7 to 1.6 for eight in ten. Such cells' Young's moduli average about a fifth under the measured ones, so the speeds are probably a tenth low.", "longitudinal_and_transverse_speeds_km_per_s": [5.97, 3.29], "at_300_k_w_per_m_k": 1.1, "at_high_temperature_w_per_m_k": 1.2}, "thermodynamics": {"method": "Our harmonic sums over the same r²SCAN+rVV10 modes of our DFT code, at constant volume.", "known_error": "They weren't checked against measurements. They leave out anharmonicity, expansion, the glass transition and the configurational entropy.", "heat_capacity_j_per_g_k": {"100 K": 0.218, "150 K": 0.343, "200 K": 0.448, "250 K": 0.535, "300 K": 0.606, "400 K": 0.71, "500 K": 0.778, "600 K": 0.823}, "vibrational_entropy_at_300_k_j_per_k_and_mole_of_atoms": 15.1, "zero_point_energy_mev_per_atom": 94.2}, "vibrations": {"method": "Our sums over the same harmonic r²SCAN+rVV10 modes and Allen–Feldman diffusivities of our DFT code, with the cells pooled. A participation ratio is 1 where all atoms share a mode's energy equally.", "known_error": "They weren't checked against measurements. In four cells of various glasses, VASP's wavenumbers agreed within about 5 cm⁻¹ (root mean square). So small a cell describes the lowest band poorly, and overstates a localised mode's participation ratio.", "columns": ["per cent of the modes", "their mean diffusivity in mm²/s", "per cent of the conductivity at 300 K", "their mean participation ratio at Γ", "per cent of the infrared intensity at Γ, by the Born charges of every cell"], "by_wavenumber_per_cm": {"0 to 100": [6.0, 0.7, 15.4, 0.18, 0.6], "100 to 200": [13.1, 0.561, 25.8, 0.4, 2.2], "200 to 300": [13.3, 0.489, 21.3, 0.47, 3.4], "300 to 400": [13.0, 0.41, 15.6, 0.45, 6.3], "400 to 500": [11.2, 0.33, 9.4, 0.44, 8.8], "500 to 600": [7.6, 0.277, 4.5, 0.37, 6.3], "600 to 700": [7.1, 0.272, 3.4, 0.31, 7.3], "700 to 800": [7.0, 0.202, 2.0, 0.26, 11.1], "800 to 900": [4.9, 0.132, 0.7, 0.12, 12.5], "900 to 1000": [6.7, 0.152, 0.8, 0.14, 18.9], "1000 to 1100": [6.5, 0.212, 0.9, 0.16, 14.4], "1100 to 1200": [3.0, 0.223, 0.3, 0.08, 7.3], "1200 to 1300": [0.4, 0.066, 0.0, 0.03, 0.9]}}, "dielectric_response": {"method": "Perturbation theory in r²SCAN+rVV10 by our DFT code, on a shifted 2×2×2 mesh, with the ions' part from the harmonic modes at Γ. One soft mode can dominate that part in a cell, so these are medians over every cell.", "known_error": "These weren't themselves checked against measurements. In 356 oxide cells both constants were a median 2% above those of a method in VASP, whose static constant erred by about 25% against measured oxides. That one was 1.6 to 1.8 times too high for five of nine films with much La or Zr, and only 0.4 to 0.6 of the four highest measured constants, those of Nb₂O₅, SrTa₂O₆, LaLuO₃ and a bismuth borate.", "electronic_dielectric_constant": 2.79, "static_dielectric_constant": 8.44, "mean_born_charges_e": {"Al": 2.74, "La": 3.88, "N": -2.15, "O": -1.83, "Si": 3.19}}, "run_times": ["r²SCAN+rVV10 relaxation, perturbation theory with a field and Allen–Feldman sums in our DFT code, 6 runs (99 atoms): 399 to 460 s each on 16 vCPUs (AMD EPYC)."]}